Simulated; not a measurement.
{"formula": "Li4Ni3Fe3Sn2O16", "space_group": "Cm", "property": "Mössbauer parameters", "of": {"nucleus": "119Sn"}, "method": {"name": "r²SCAN", "program": "dft", "known_error": "In our tests its isomer shifts missed 27 measured ones by 0.12 mm/s on average, and its splittings were typically a quarter off, and too large for tin(II)."}, "notes": ["The parameters are for atoms at rest. Velocities are for the γ ray of 23.87 keV. They are calculated without the U, on the structure and in the magnetic order that r²SCAN+U gave. The splitting has the sign of eQVzz, for the excited level's tabulated quadrupole moment Q of −132 mb (Stone, IAEA, INDC(NDS)-0833, 2021). A site's number counts its element's sites in the structure's order.", "The hyperfine field rests on the calculated magnetic order, leaves out its orbital and dipolar parts, and isn't given as a value. At Sb in Pd₂MnSb it was 15% too large (Phys. Rev. C 13, OSTI 7362589).", "The isomer shift is against CaSnO₃ or SnO₂, from the density at the nucleus by a straight line that is fitted to the measured shifts of 27 sites. How well it ranks similar crystals hasn't been tested.", "Spin–orbit coupling is left out, which can move the gradients at and beside Sn. In our tests it moved some heavy elements' by next to nothing, and Bi's in Bi₂Se₃ by over half.", "The gradients are those of the magnetic state, whose order, uneven filling of the orbitals or slight distortion can give a site a gradient or an asymmetry that the structure's symmetry forbids.", "The remaining notes are on the crystal's structure and ground state.", "In our tests on oxides, the gap in r²SCAN with a U missed measured ones by 0.5 eV on average, and was about as often too wide as too narrow.", "r²SCAN+U can choose the wrong magnetic order, or give one to a crystal that really has none."], "caution": "Some of these results are doubtful; see the notes after them.", "structure": {"cell": {"a": 10.268, "b": 5.762, "c": 9.555, "beta": 90.43}, "sites": [["Li", "2a", 0, 0, 0], ["Li", "2a", 0.011, 0, 0.5021], ["Li", "2a", 0.3567, 0, 0.405], ["Li", "2a", 0.6679, 0, 0.9005], ["Ni", "2a", 0.8377, 0, 0.2207], ["Ni", "4b", 0.4243, 0.2471, 0.7207], ["Fe", "2a", 0.179, 0, 0.722], ["Fe", "4b", 0.0921, 0.2532, 0.2213], ["Sn", "2a", 0.3335, 0, 0.9963], ["Sn", "2a", 0.686, 0, 0.4989], ["O", "2a", -0.003, 0, 0.3156], ["O", "2a", 0.1636, 0, 0.1015], ["O", "2a", 0.3557, 0, 0.6177], ["O", "2a", 0.4852, 0, 0.8474], ["O", "2a", 0.5336, 0, 0.3547], ["O", "2a", 0.6827, 0, 0.1132], ["O", "2a", 0.8582, 0, 0.6049], ["O", "2a", 0.997, 0, 0.8139], ["O", "4b", 0.1029, 0.2324, 0.6069], ["O", "4b", 0.2617, 0.2785, 0.3397], ["O", "4b", 0.2551, 0.2211, 0.8403], ["O", "4b", 0.4199, 0.2638, 0.1082]], "relaxed_in": "r²SCAN+U (U = 2.4 eV on Ni and 2.5 eV on Fe)", "starting_structure": "a calculated one from the Materials Project"}, "values": {"sites": {"Sn1": {"isomer_shift_mm_per_s": 0.24, "quadrupole_splitting_mm_per_s": 0.35, "Vzz_1e21_V_per_m2": -4.0, "asymmetry": 0.64, "Vzz_axis": "at 33° to its shortest bond (to O)", "contact_hyperfine_field_T": null}, "Sn2": {"isomer_shift_mm_per_s": 0.22, "quadrupole_splitting_mm_per_s": 0.41, "Vzz_1e21_V_per_m2": -4.73, "asymmetry": 0.59, "Vzz_axis": "at 25° to its shortest bond (to O)", "contact_hyperfine_field_T": null}}, "mean_isomer_shift_mm_per_s": 0.23}, "ground_state": {"method": "r²SCAN+U", "program": "dft", "energy_above_hull_meV_per_atom": 50, "magnetic_order": "ferrimagnetic"}, "notes_on_the_results": {"notes": ["At Sn1 the calculation gives a contact hyperfine field of +19.8 T, counted as positive along the crystal's net spin moment.", "At Sn2 the calculation gives a contact hyperfine field of +4.6 T, counted as positive along the crystal's net spin moment.", "By Löwdin's projections, Sn1's valence shell holds 0.84 s and 1.47 p electrons, of which the p orbital along the axis of Vzz holds 0.50 electrons, and the two across it 0.48 each on average; Sn2's valence shell holds 0.84 s and 1.47 p electrons, of which the p orbital along the axis of Vzz holds 0.50 electrons, and the two across it 0.49 each on average. These counts move charge from anions to cations, so they compare only between sites with like neighbours, and to about 0.03 electron. In our tests an imbalance of under 0.2 electron followed the gradient poorly. In a few test crystals an s electron was worth about +3.6 mm/s of shift, and a p electron −0.4.", "By the DFT code in r²SCAN the crystal is a metal, with moments of up to 3.88 μB, so these values are of another state than the DFT code's in r²SCAN+U.", "The remaining notes are on the crystal's structure and ground state.", "The electrons with a U may settle in several states, and this is the lowest that a search found in this cell."]}, "run_times": {"this_property": ["r²SCAN single point, 3 runs (28 atoms, spin-polarised): from 18 s (36 k-points) to 6.0 min (360 k-points) on 16 vCPUs, summing to 12 min.", "r²SCAN single point with electric field gradients, 2 runs (28 atoms, spin-polarised): 2.9 min (180 k-points) and 3.7 min (360 k-points) on 16 vCPUs (Intel Xeon).", "Together these used 5.0 vCPU-hours."]}}